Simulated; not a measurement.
{"formula": "Mg5Au4Sn", "space_group": "P4/mmm", "property": "plasma frequency and Fermi velocity", "method": {"name": "r²SCAN", "program": "The DFT code and BoltzTraP2 26.3.1", "known_error": "In our tests on 28 metals, its plasma frequencies missed the measured ones by 13% in the median and were mostly too high, most of all in the magnets Fe and FeSn, at 1.7 and 2.6 times the measured."}, "notes": ["BoltzTraP2 interpolated the bands from 1848 irreducible k-points. The sums over the Fermi surface are at 300 K, without spin–orbit coupling. The plasma frequency is Drude's, unscreened. All electrons are taken to have one mean free path λ, which isn't calculated. Correlations that make electrons heavier are left out."], "values": {"plasma_frequency_eV": 7.9, "rms_fermi_velocity_1e5_m_per_s": 12.5, "resistivity_times_mean_free_path_1e-16_ohm_m2": 10.3, "lowest_plasma_frequency_eV": 6.92, "highest_plasma_frequency_eV": 8.35, "resistivity_times_mean_free_path_along_best_axis_1e-16_ohm_m2": 9.38, "resistivity_times_mean_free_path_along_worst_axis_1e-16_ohm_m2": 12.8}, "structure": {"cell": {"a": 3.289, "c": 17.306}, "sites": [["Mg", "1a", 0, 0, 0], ["Mg", "2g", 0, 0, 0.1866], ["Mg", "2g", 0, 0, 0.3724], ["Au", "2h", 0.5, 0.5, 0.0936], ["Au", "2h", 0.5, 0.5, 0.2808], ["Sn", "1d", 0.5, 0.5, 0.5]], "relaxed_in": "r²SCAN", "starting_structure": "a calculated one from the Alexandria database"}, "ground_state": {"method": "r²SCAN", "program": "dft", "energy_above_hull_meV_per_atom": 37, "magnetic_order": "none"}, "notes_on_the_results": {"notes": ["The plasma frequency is 8.35 eV in the ab plane and 6.92 along c, with a root mean square of 7.90. On their own k-mesh, these sums have 0.28 states per eV and atom at the Fermi level.", "The resistivity times λ is 9.38 × 10⁻¹⁶ Ω m² in the ab plane and 12.8 along c, with a harmonic mean of 10.3."]}, "run_times": {"this_property": ["r²SCAN single point with band energies (10 atoms, 288 k-points, bands at 56 k-points): 22 s on 4 vCPUs (AMD EPYC).", "r²SCAN single point with band energies, 9 runs (10 atoms, 288 k-points): from 11 s (bands at 128 k-points) to 24 s (bands at 720 k-points) on 16 vCPUs (AMD EPYC), summing to 2.9 min.", "BoltzTraP2, band interpolation and Boltzmann transport, 5 runs (10 atoms): from 12 s (6 bands, 304 irreducible k-points) to 33 s (6 bands, 1,848 irreducible k-points) on 4 vCPUs (AMD EPYC), summing to 88 s.", "Together these used 54 vCPU-minutes."]}}